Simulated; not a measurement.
{"formula": "EuNi2V2O8", "space_group": "R-3", "property": "Bader charges", "method": {"name": "r²SCAN+U (U = 2.4 eV on Ni and 1 eV on V), with Bader's analysis of the density", "program": "our DFT code", "known_error": "In our tests on over 100 crystals, our DFT code's and VASP's mean charges of an element differed by 0.01 e in the median, and by about 0.3 e at most, in perchlorates, where our DFT code's match a calculation with all the electrons."}, "notes": ["Sites are numbered by element in the order of the structure's list, and are given only where an element's atoms differ by 0.05 e or more.", "A Bader charge is not an oxidation state: in a salt it's usually smaller, and in an alloy it also counts how the atoms share the space.", "Our own script averages the atoms' charges, and gives any maximum of the density on a bond between two like atoms of a non-metal or metalloid to those atoms.", "The remaining notes are on the crystal's structure and ground state.", "r²SCAN can make the volume of a compound of divalent Eu 5% too small.", "r²SCAN puts europium's filled 4f states too high, so the real gap may be much wider than r²SCAN's.", "r²SCAN+U can choose the wrong magnetic order, or give one to a crystal that really has none."], "caution": "The crystal's structure or ground state is in some doubt; see the notes after the results.", "values": {"mean_charges_e": {"Eu": 1.74, "Ni": 1.38, "V": 2.23, "O": -1.12}, "charges_of_unlike_sites_e": {"O1": -1.03, "O2": -1.15}, "mean_basin_volumes_Å3": {"Eu": 18.5, "Ni": 8.4, "V": 7.3, "O": 12.8}}, "structure": {"cell": {"a": 4.989, "c": 21.195}, "sites": [["Eu", "3a", 0, 0, 0], ["Ni", "6c", 0, 0, 0.1711], ["V", "6c", 0, 0, 0.4196], ["O", "6c", 0, 0, 0.3414], ["O", "18f", 0.009, 0.3243, 0.1103]], "relaxed_in": "r²SCAN+U (U = 2.4 eV on Ni and 1 eV on V)", "starting_structure": "a calculated one from the Open Quantum Materials Database"}, "ground_state": {"method": "r²SCAN+U", "program": "our DFT code", "energy_above_hull_meV_per_atom": 56, "magnetic_order": "ferrimagnetic", "kind_of_order_is_decided_in_this_method": false}, "notes_on_the_results": {"notes": ["The remaining notes are on the crystal's structure and ground state.", "The magnetic order is undecided, since the lowest states are too close to rank with confidence."]}, "run_times": {"this_property": ["Our DFT code, r²SCAN+U single point with Bader charges (13 atoms, 256 k-points, spin-polarised): 3.7 min on 16 vCPUs (Intel Xeon)."]}}